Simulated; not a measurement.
{"property": "formation energy and charge levels of a defect in a 2D semiconductor or insulator", "host": "monolayer PtSe₂ (1T)", "formula": "PtSe2", "defect": "an adatom of Ti", "symbol": "Ti_ad", "series": ["Adatoms on monolayer PtSe₂, with what is put in changing", "Monolayers with Ti as an adatom, with the host changing"], "method": "Plane-wave PAW DFT in our DFT code, on a free-standing monolayer that repeats only in its plane, with no symmetry and no vibrations. r²SCAN+rVV10 made 123 rough relaxations in a cell of 36 sites at one k-point, from different sites, remade bonds, random moves and net spins, and from the lowest neutral shapes among 120 relaxations in the learned potential PET-MAD and in another. r²SCAN+rVV10 relaxed the lowest few at each charge in the main cell of 75 sites at Γ, and HSE06, which has no dispersion here, relaxed the lowest few of those, and each charge's shape at the next. r²SCAN+rVV10 also tried HSE06's lowest. rev-vdW-DF2 relaxed only r²SCAN+rVV10's lowest, or failing that HSE06's. Each of these three functionals has its own lattice, which is held. Forces were brought under 0.025 eV/Å. The charges from −2 to +2 were tried. The screened hybrid is a single point on HSE06's structure. It is r²SCAN with a share of exact exchange that follows the sheet's calculated screening, from 6% at short range to 100% at long range. Spin–orbit coupling is only in the values that name it, which are single points with any moment along the normal. Each listed charge's lowest state in the main cell was tested by our DFT code's search for lower electronic states. A charged cell is corrected to a lone defect by our own form of the dielectric-slab correction (after Komsa and others, Phys. Rev. X 4, 031044), with r²SCAN+rVV10's static polarisabilities and the far atoms' potentials.", "lab_check_and_known_error": "This kind missed its lab check for levels, sites and ionisation energies, and passed it for the type of doping. The levels were measured by tunnelling in Mo and W dichalcogenides on substrates, while these sheets are free, and are themselves uncertain by 0.1 to 0.35 eV. With spin–orbit shifts added, HSE06's one-electron levels missed 21 measured depths by 0.30 eV on average (14% of the gap, against a mark of 10%), mostly by being shallower, and ordered 87% of clearly different pairs rightly. Its charge transition levels missed 12 by 0.29 eV (15%), the screened hybrid's by 0.27 (14%), and both ordered only 55% rightly. HSE06 had the measured type of doping in 24 of 26 cases, and the site, shape or spin in 10 of 14, some of them measured on thicker crystals, and two hosts' ionisation energies missed by 3% on average. Before doubtful measurements were set aside those were 25 of 29, 10 of 15 and, for three hosts, 6%. No formation energy was checked against a measurement. In r²SCAN+rVV10, and mostly in Mo and W dichalcogenides, a cell about twice as large moved formation energies and levels by 0.02 eV on average (under 1% of the mean energy or gap), though a shallow carrier's can move by 0.2. In that functional VASP repeated 49 formation energies to 0.02 eV on average (0.7% of their mean size), and 99 levels to under 0.01 eV (0.3% of the gap). In 59 cases from across this kind, a search with three times the starts found an HSE06 state that was over 0.1 eV lower (4% of a typical gap) at 10 of 195 charges, by up to 0.85 eV, though at none in a Mo or W dichalcogenide.", "definitions": "A defect counts as named while its guests stay near their sites and no other atom leaves its own by most of a bond. Other defects of the same atoms, such as swaps, weren't searched in full. Charge transition levels are thermodynamic, between the lowest shapes and spins found at each charge, and include the weakly screened energy of charging a sheet in vacuum. Of the band gaps, only the screened hybrid's and G₀W₀'s have that energy too, so a level just beyond another method's edge (a negative depth) can be inside a free sheet's gap. The screened hybrid's depths can be a few tenths of an eV too large, as its gap is mostly wider than G₀W₀'s and lacks spin–orbit coupling. A substrate or a dielectric would narrow the gap, and make donors and acceptors shallower. A carrier spreads over the cell if its mean weight on the outer half of the atoms is over 60% of that on all. A charge that is only such a carrier isn't counted, and a method that doesn't hold a charge has no value for its levels. A defect that is positive at mid-gap acts as a donor, and one that is negative as an acceptor, while a neutral one may still be a deep trap. There two charges are given where a level lies within 0.1 eV, and a neutral defect's spread carrier counts as given up. The screening length is 2π times the in-plane polarisability. One-electron levels are Kohn–Sham eigenvalues above that method's valence band, aligned by the far atoms with no charge correction. They're among the ten bands on either side of the last filled one, less those that spread over the cell. Without spin or spin–orbit coupling each holds two electrons. HSE06's solid reservoirs have r²SCAN+rVV10's cells, which are scaled to its own minimum unless they hold layers, chains or molecules. In a limit that is rich in one of the host's elements, the monolayer sets the other's, and no further compound is considered. A method in which the monolayer is unstable against its elements has no such limits. Heights count from the bent sheet, and nearest atoms are in Å from the defect's middle, with z along the normal. Moments are Hirshfeld's. A small v is a vacancy.", "notes": ["HSE06 suits metals poorly, so its formation energies that rest on metallic Pt are less sure, though the levels don't rest on that. In HSE06, r²SCAN+rVV10 and rev-vdW-DF2 that metal has a cohesion of about 4.9, 6.1 and 5.9 eV an atom.", "In HSE06 and r²SCAN+rVV10 neutral Ti_ad is metastable, since the same atoms are lower as another defect, which is described at the end. No barrier between them was calculated, and no other neutral value is of that form.", "At the charge -1, r²SCAN+rVV10's lowest state has its carrier too far from the defect to count, and the one that would count has another shape than HSE06's, so that method's values and those of the runs that start from it are left out.", "In HSE06 the level to the charge -2 lies well inside the conduction band, and isn't listed.", "In the screened hybrid the charge +2 is stable over less than 0.15 eV, which is within the method's error."], "host_values": {"lattice_constants_Å": {"HSE06": [3.692], "r²SCAN+rVV10": [3.684], "rev-vdW-DF2": [3.719]}, "bonds_in_HSE06_Å": {"Pt–Se": [2.5]}, "band_gap_eV": {"HSE06": 1.98, "screened hybrid": 2.47, "r²SCAN+rVV10": 1.57, "rev-vdW-DF2": 1.3, "r²SCAN+rVV10 with spin–orbit coupling": 1.4, "G₀W₀ from r²SCAN, on HSE06's structure": 2.35}, "valence_band_from_the_vacuum_eV": {"HSE06": -6.13, "screened hybrid": -6.44, "r²SCAN+rVV10": -5.95, "rev-vdW-DF2": -5.86, "r²SCAN+rVV10 with spin–orbit coupling": -5.75}, "static_screening_length_in_r²SCAN+rVV10_Å": 45.9, "formation_energy_eV_per_formula_unit": {"HSE06": -1.55, "r²SCAN+rVV10": -1.06, "rev-vdW-DF2": -0.88}}, "formation_energy_when_neutral_eV": {"caution": "Some of these results are doubtful; see the notes after them.", "from hcp Ti": {"HSE06": -0.12, "r²SCAN+rVV10": -0.13, "rev-vdW-DF2": -0.04}, "notes_on_the_results": {"caution": ["In HSE06 the neutral adatom has moved one of the sheet's atoms 1.5 Å off its site, so this isn't a plain adatom's value. At the charge 0 the same atoms were 0.8 eV lower as another defect, in HSE06, which isn't counted."]}}, "energy_released_as_the_free_neutral_atom_joins_the_sheet_eV": {"HSE06": 4.21, "r²SCAN+rVV10": 5.01, "rev-vdW-DF2": 5.45}, "charge_with_the_Fermi_level_at_mid_gap": {"HSE06": "0", "screened hybrid": "0"}, "charges_stable_within_the_gap": {"HSE06": [1, 0, -1], "screened hybrid": [2, 1, 0, -1]}, "charge_transition_levels": [{"transition": "(+2/+1)", "from_the_vacuum_eV": {"HSE06": -6.31, "screened hybrid": -6.4, "r²SCAN+rVV10": -6.42, "rev-vdW-DF2": -6.38, "r²SCAN+rVV10 with spin–orbit coupling": -6.44}, "above_the_valence_band_eV": {"HSE06": -0.18, "screened hybrid": 0.04, "r²SCAN+rVV10": -0.47, "rev-vdW-DF2": -0.51, "r²SCAN+rVV10 with spin–orbit coupling": -0.69}, "below_the_conduction_band_eV": {"HSE06": 2.16, "screened hybrid": 2.43, "r²SCAN+rVV10": 2.04, "rev-vdW-DF2": 1.82, "r²SCAN+rVV10 with spin–orbit coupling": 2.09}}, {"transition": "(+1/0)", "caution": "Some of these results are doubtful; see the notes after them.", "from_the_vacuum_eV": {"HSE06": -5.94, "screened hybrid": -5.93, "r²SCAN+rVV10": -5.87, "rev-vdW-DF2": -5.83, "r²SCAN+rVV10 with spin–orbit coupling": -5.84}, "above_the_valence_band_eV": {"HSE06": 0.19, "screened hybrid": 0.52, "r²SCAN+rVV10": 0.08, "rev-vdW-DF2": 0.03, "r²SCAN+rVV10 with spin–orbit coupling": -0.09}, "below_the_conduction_band_eV": {"HSE06": 1.79, "screened hybrid": 1.96, "r²SCAN+rVV10": 1.5, "rev-vdW-DF2": 1.27, "r²SCAN+rVV10 with spin–orbit coupling": 1.49}, "notes_on_the_results": {"caution": ["In HSE06 the neutral adatom has moved one of the sheet's atoms 1.5 Å off its site, so this isn't a plain adatom's value. At the charge 0 the same atoms were 0.8 eV lower as another defect, in HSE06, which isn't counted."]}}, {"transition": "(0/-1)", "caution": "Some of these results are doubtful; see the notes after them.", "from_the_vacuum_eV": {"HSE06": -4.38, "screened hybrid": -4.4}, "above_the_valence_band_eV": {"HSE06": 1.75, "screened hybrid": 2.04}, "below_the_conduction_band_eV": {"HSE06": 0.23, "screened hybrid": 0.43}, "notes_on_the_results": {"caution": ["In HSE06 the neutral adatom has moved one of the sheet's atoms 1.5 Å off its site, so this isn't a plain adatom's value. At the charge 0 the same atoms were 0.8 eV lower as another defect, in HSE06, which isn't counted. At the charge -1 the same atoms were 1.3 eV lower as another defect, in r²SCAN+rVV10's rough search, which isn't counted."]}}], "agreement_of_the_methods": "HSE06, r²SCAN+rVV10 and rev-vdW-DF2 all put the formation energy from the elements within 0.15 eV of zero. HSE06 and screened hybrid agree on its charge at mid-gap. From the vacuum, the 4 functionals' (+2/+1) levels span 0.11 eV, or 6% of HSE06's gap. From the vacuum, the 4 functionals' (+1/0) levels span 0.11 eV, or 6% of HSE06's gap. From the vacuum, the 2 functionals' (0/-1) levels span 0.02 eV, or 1% of HSE06's gap.", "states": [{"charge": 2, "method": "HSE06", "net_spin_μB": 0, "structure": "One Ti lies 0.04 Å beyond the sheet's outer plane of atoms, in a hollow, with 4 Se at 2.40, 2.43, 2.52 and 2.55 Å and 3 Pt at 2.43, 2.63 and 2.82 Å. Of the host's atoms, these have drawn apart: Pt–Se from 2.50 to 3.71 Å. The sheet bends by 0.2 Å across the cell.", "Bader_charges_e": ["Ti +1.67"], "one_electron_levels_in_the_gap_eV": {"HSE06": ["0.26: filled, 68% on Se, 24% on Pt, 8% on Ti", "1.30: empty, 50% on Se, 32% on Pt, 18% on Ti", "1.50: empty, 51% on Se, 33% on Pt, 16% on Ti", "1.57: empty, 43% on Se, 29% on Ti, 28% on Pt", "1.72: empty, 54% on Se, 34% on Pt, 12% on Ti", "1.83: empty, 55% on Se, 36% on Pt, 9% on Ti", "1.90: empty, 59% on Se, 34% on Pt, 7% on Ti", "1.95: empty, 60% on Se, 34% on Pt, 7% on Ti"], "r²SCAN+rVV10 with spin–orbit coupling": ["0.14 (×2): filled", "0.69 (×2): empty", "0.83 (×2): empty", "0.91 (×2): empty", "1.10 (×2): empty", "1.16 (×2): empty", "1.20 (×2): empty", "1.27 (×2): empty"]}, "charge_correction_eV": 3.04, "nearest_atoms": ["Ti 0.00 0.00 1.52", "Se -1.48 1.82 2.04", "Pt -1.43 -1.31 0.06", "Se 0.49 -2.38 1.64", "Se 0.40 0.05 -0.97", "Se 2.29 1.10 1.72", "Pt 0.39 2.32 0.35", "Pt 2.29 -1.09 0.28"], "next_states_found": [{"higher_by_eV": {"HSE06": 0.24}, "net_spin_μB": 0, "structure": "One Se lies 1.01 Å outwards and 0.56 Å sideways from a site of Se, with 1 Ti at 2.31 Å and 1 Pt at 2.61 Å. From it, that site's other neighbours are 2 Pt at 3.53 Å. One Ti lies 0.03 Å beyond the sheet's outer plane of atoms, in a hollow, with 4 Se at 2.31, 2.54 (×2) and 2.64 Å and 3 Pt at 2.51 (×2) and 3.00 Å. The sheet bends by 0.1 Å across the cell. Its moments are opposed (a broken-symmetry state), so this isn't a true gap between multiplets."}, {"higher_by_eV": {"HSE06": 0.25}, "net_spin_μB": 2, "structure": "One Se lies 0.97 Å outwards and 0.55 Å sideways from a site of Se, with 1 Ti at 2.31 Å and 1 Pt at 2.60 Å. From it, that site's other neighbours are 2 Pt at 3.49 Å. One Ti lies 0.04 Å beyond the sheet's outer plane of atoms, in a hollow, with 4 Se at 2.31, 2.53 (×2) and 2.63 Å and 3 Pt at 2.51 (×2) and 2.98 Å. The sheet bends by 0.2 Å across the cell."}]}, {"charge": 1, "method": "HSE06", "net_spin_μB": 1, "structure": "One Se lies 1.13 Å outwards and 0.70 Å sideways from a site of Se, with 1 Ti at 2.31 Å and 1 Pt at 2.61 Å. From it, that site's other neighbours are 2 Pt at 3.68 and 3.74 Å. One Ti lies 1.31 Å sideways from a site of Se, with 4 Se at 2.31, 2.59, 2.68 and 2.78 Å and 3 Pt at 2.41, 2.51 and 3.22 Å.", "largest_moments_μB": ["Se 0.39", "Pt 0.18", "Ti 0.10", "Se 0.05"], "Bader_charges_e": ["Se -0.59", "Ti +1.66"], "one_electron_levels_in_the_gap_eV": {"HSE06": ["0.30: up, filled, 70% on Se, 21% on Pt, 9% on Ti", "1.66: up, empty, 51% on Se, 33% on Pt, 16% on Ti", "1.92: up, empty, 54% on Se, 35% on Pt, 11% on Ti", "0.30: down, filled, 69% on Se, 21% on Pt, 10% on Ti", "0.87: down, empty, 62% on Se, 27% on Pt, 11% on Ti", "1.68: down, empty, 52% on Se, 33% on Pt, 15% on Ti"], "r²SCAN+rVV10 with spin–orbit coupling": ["0.09: filled", "0.17: filled", "0.32: empty", "1.05 (×2): empty", "1.33 (×2): empty"]}, "charge_correction_eV": 0.74, "nearest_atoms": ["Se -0.79 0.44 2.51", "Ti 0.98 -0.52 1.38", "Pt -2.03 1.13 0.32", "Pt 1.78 1.22 -0.09", "Pt -0.27 -2.17 -0.04", "Se 3.51 0.06 1.44", "Se 1.61 -3.13 1.42", "Se 1.61 -1.00 -1.28", "Se -0.23 2.14 -1.10", "Se -2.05 -0.94 -1.12", "Pt 3.48 -2.06 0.06", "Se -2.04 3.35 1.44", "Se -3.98 0.04 1.45", "Se -2.04 -3.17 1.31", "Se 1.75 3.27 1.27"], "next_states_found": [{"higher_by_eV": {"HSE06": 0.1}, "net_spin_μB": 1, "structure": "One Se lies 0.56 Å outwards and 0.84 Å sideways from a site of Se, with 1 Ti at 2.43 Å and 2 Pt at 2.52 and 2.56 Å. From it, that site's other neighbours are 1 Pt at 3.72 Å. One Ti lies 0.19 Å beyond the sheet's outer plane of atoms, in a hollow, with 4 Se at 2.43, 2.47, 2.57 and 2.63 Å and 3 Pt at 2.47, 2.68 and 2.91 Å. The sheet bends by 0.3 Å across the cell."}]}, {"charge": 0, "method": "HSE06", "net_spin_μB": 0, "structure": "One Se lies 1.22 Å outwards and 0.82 Å sideways from a site of Se, with 1 Ti at 2.30 Å and 1 Pt at 2.63 Å. From it, that site's other neighbours are 2 Pt at 3.82 Å. One Ti lies 0.06 Å outwards and 1.13 Å sideways from a site of Se, with 4 Se at 2.30, 2.75 (×2) and 2.89 Å and 4 Pt at 2.42 (×2) and 3.45 (×2) Å.", "Bader_charges_e": ["Se -0.64", "Ti +1.66"], "one_electron_levels_in_the_gap_eV": {"HSE06": ["0.31 (×2): filled, 71% on Se, 20% on Pt, 10% on Ti"], "r²SCAN+rVV10 with spin–orbit coupling": ["0.17 (×2): filled", "0.26 (×2): filled", "1.15 (×2): empty"]}, "nearest_atoms": ["Se -0.80 0.46 2.59", "Ti 0.89 -0.51 1.38", "Pt -1.96 1.13 0.33", "Pt 1.84 1.17 -0.08", "Pt -0.09 -2.17 -0.08", "Se 3.59 0.02 1.34", "Se 1.78 -3.11 1.34", "Se 1.74 -1.01 -1.34", "Se -0.16 2.13 -1.10", "Se -1.92 -0.93 -1.10", "Se -3.89 0.02 1.46", "Se -1.96 3.35 1.46", "Pt 3.61 -2.08 -0.03", "Se 1.82 3.22 1.29", "Se -1.88 -3.19 1.29"]}, {"charge": -1, "method": "HSE06", "net_spin_μB": 1, "structure": "One Se lies 1.27 Å outwards and 0.88 Å sideways from a site of Se, with 1 Ti at 2.31 Å and 1 Pt at 2.63 Å. From it, that site's other neighbours are 2 Pt at 3.85 and 3.90 Å. One Ti lies 0.07 Å outwards and 1.07 Å sideways from a site of Se, with 4 Se at 2.31, 2.55, 2.84 and 2.90 Å and 4 Pt at 2.43 (×2), 3.40 and 3.46 Å. Of the host's atoms, these have drawn apart: Pt–Se from 2.50 to 3.06 Å. The sheet bends by 0.2 Å across the cell.", "largest_moments_μB": ["Pt 0.38", "Se 0.33"], "Bader_charges_e": ["Se -0.69", "Ti +1.67"], "one_electron_levels_in_the_gap_eV": {"HSE06": ["0.34 (×2): up, filled, 68% on Se, 22% on Pt, 10% on Ti", "0.33: down, filled, 72% on Se, 20% on Pt, 8% on Ti", "0.39: down, filled, 65% on Se, 23% on Pt, 12% on Ti"]}, "charge_correction_eV": 0.75, "nearest_atoms": ["Se -0.83 0.51 2.71", "Ti 0.83 -0.51 1.47", "Pt -1.95 1.14 0.41", "Pt -0.10 -2.19 -0.02", "Pt 1.85 1.15 0.02", "Se 3.34 -0.13 1.62", "Se 1.74 -3.20 1.38", "Se 1.74 -1.01 -1.24", "Se -0.14 2.12 -1.01", "Se -1.91 -0.91 -1.03", "Se -1.95 3.37 1.52", "Se -3.89 0.01 1.51", "Pt 3.58 -2.10 0.08", "Se 1.85 3.24 1.34", "Se -1.90 -3.21 1.32"], "next_states_found": [{"higher_by_eV": {"HSE06": 0.54}, "net_spin_μB": 1, "structure": "One Ti lies 0.13 Å beyond the sheet's outer plane of atoms, in line with a site of Se on the sheet's far side along the normal, with 4 Se at 2.47, 2.53 (×2) and 2.58 Å and 3 Pt at 2.53, 2.60 and 2.84 Å. Of the host's atoms, these have drawn apart: Pt–Se from 2.50 to 3.43 Å and Pt–Se from 2.50 to 3.52 Å. The sheet bends by 0.2 Å across the cell."}]}], "lowest_neutral_shapes_of_the_search": [{"method": "r²SCAN+rVV10, roughly, in the small cell", "above_the_lowest_eV": 0.0, "net_spin_μB": 0, "structure": "One Se lies 1.20 Å outwards and 0.84 Å sideways from a site of Se, with 1 Ti at 2.31 Å and 1 Pt at 2.65 Å. From it, that site's other neighbours are 2 Pt at 3.83 Å. One Ti lies 1.11 Å sideways from a site of Se, with 4 Se at 2.31, 2.75 (×2) and 2.93 Å and 4 Pt at 2.41 (×2), 3.42 and 3.44 Å."}, {"method": "r²SCAN+rVV10, roughly, in the small cell", "above_the_lowest_eV": 0.72, "net_spin_μB": 0, "structure": "One Ti lies 1.22 Å from the sheet's middle plane, in a hollow, with 4 Se at 2.43, 2.46 and 2.52 (×2) Å and 3 Pt at 2.43, 2.53 and 2.81 Å. Of the host's atoms, these have drawn apart: Pt–Se from 2.51 to 3.35 Å and Pt–Se from 2.51 to 3.55 Å."}, {"method": "r²SCAN+rVV10, roughly, in the small cell", "above_the_lowest_eV": 0.95, "net_spin_μB": 2, "structure": "One Ti lies 0.02 Å beyond the sheet's outer plane of atoms, in a hollow, with 4 Se at 2.43, 2.47 and 2.50 (×2) Å and 3 Pt at 2.47, 2.59 and 2.82 Å. Of the host's atoms, these have drawn apart: Pt–Se from 2.51 to 3.06 Å and Pt–Se from 2.51 to 3.60 Å."}, {"method": "r²SCAN+rVV10, roughly, in the small cell", "above_the_lowest_eV": 1.48, "net_spin_μB": 2, "structure": "One Ti lies 1.04 Å beyond the sheet's outer plane of atoms, in a hollow, with 3 Se at 2.46 and 2.56 (×2) Å and 1 Pt at 2.55 Å. Of the host's atoms, these have drawn apart: Pt–Se from 2.51 to 3.44 Å."}], "the_same_neutral_atoms_as_another_defect": {"lower_by_eV": {"HSE06": 0.76, "r²SCAN+rVV10": 0.69}, "method": "HSE06", "net_spin_μB": 0, "structure": "One Pt lies 1.84 Å along the normal and 0.71 Å sideways from a site of Pt, with 1 Ti at 2.36 Å and 3 Se at 2.38 (×2) and 3.04 Å. From it, that site's other neighbours are 3 Se at 3.38 and 4.28 (×2) Å. One Ti lies 0.24 Å along the normal and 0.36 Å sideways from a site of Pt, with 3 Pt at 2.36 and 3.38 (×2) Å and 4 Se at 2.45 (×2), 2.51 and 2.64 Å."}, "run_times": ["r²SCAN+rVV10 single point in our DFT code (36 atoms): 16 s on 4 vCPUs (AMD EPYC).", "r²SCAN+rVV10 rough relaxations of the search, up to eight in turn, in our DFT code, 26 runs (37 atoms): 98 to 5,428 s each on 4 vCPUs (AMD EPYC, Intel Xeon).", "relaxations with a learned potential, and not DFT (37 atoms): 12 s on one shared H100.", "relaxations with the learned potential PET-MAD, and not DFT (37 atoms): 139 s on 16 vCPUs (AMD EPYC).", "r²SCAN+rVV10 single point in our DFT code, 7 runs (75 to 76 atoms): 33 to 124 s each on 16 vCPUs (AMD EPYC).", "r²SCAN+rVV10 relaxation in our DFT code, 24 runs (76 atoms): 92 to 447 s each on 16 vCPUs (AMD EPYC, Intel Xeon).", "HSE06 single point in our DFT code (75 atoms): 15 s on one H200.", "HSE06 relaxation in our DFT code, 20 runs (76 atoms): 11 to 29 s each on one H200.", "r²SCAN+rVV10 search for a lower electronic state in our DFT code, 8 runs (76 atoms): 204 to 763 s each on 16 vCPUs (AMD EPYC, Intel Xeon).", "HSE06 search for a lower electronic state in our DFT code, 6 runs (76 atoms): 25 to 38 s each on one H200.", "screened hybrid single point in our DFT code (75 atoms): 23 s on one H200.", "screened hybrid single point with a search for a lower electronic state in our DFT code, 5 runs (76 atoms): 40 to 97 s each on one H200.", "rev-vdW-DF2 single point in our DFT code (75 atoms): 21 s on 16 vCPUs (AMD EPYC).", "rev-vdW-DF2 relaxation with a search for a lower electronic state in our DFT code, 5 runs (76 atoms): 60 to 192 s each on 16 vCPUs (AMD EPYC).", "r²SCAN+rVV10 spin–orbit single point in our DFT code (75 atoms): 12 s on one H100.", "r²SCAN+rVV10 spin–orbit single point with a search for a lower electronic state in our DFT code, 3 runs (76 atoms): 20 to 37 s each on one H200.", "r²SCAN+rVV10 spin–orbit single point with a search for a lower electronic state in our DFT code, 2 runs (76 atoms): 22 to 34 s each on one H100."]}